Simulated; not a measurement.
{"formula": "La2Ir2Zn3", "space_group": "C2/m", "property": "electric field gradients and quadrupole couplings", "method": {"name": "r²SCAN", "program": "dft", "known_error": "These runs use's own PAW data, which differ from the ground state's."}, "notes": ["The gradients are for atoms at rest. Vzz is the tensor's principal value of largest size. A coupling is the size of eQVzz/h, for the isotope's tabulated quadrupole moment Q (Stone, IAEA, INDC(NDS)-0833, 2021). A site's number counts its element's sites in the structure's order.", "Spin–orbit coupling is left out, which can move the gradients at and beside Ir. In our tests it moved some heavy elements' by next to nothing, and Bi's in Bi₂Se₃ by over half."], "caution": "Some of these results are doubtful; see the notes after them.", "values": {"sites": {"La": {"Vzz_1e21_V_per_m2": -8.97, "asymmetry": 0.56, "isotope": "139La", "quadrupole_coupling_size_MHz": 44.7, "highest_NQR_line_MHz": 9.27}, "Ir": {"Vzz_1e21_V_per_m2": 36.5, "asymmetry": 0.66, "Vzz_axis": "at 80° to its shortest bond (to Zn)", "isotope": "191Ir", "quadrupole_coupling_size_MHz": 721, "highest_NQR_line_MHz": 386}, "Zn1": {"Vzz_1e21_V_per_m2": 11.1, "asymmetry": 0.48, "isotope": "67Zn", "quadrupole_coupling_size_MHz": 32.7, "highest_NQR_line_MHz": 9.42}, "Zn2": {"Vzz_1e21_V_per_m2": -5.2, "asymmetry": 0.99, "isotope": "67Zn", "quadrupole_coupling_size_MHz": 15.3, "highest_NQR_line_MHz": 4.06}}}, "structure": {"cell": {"a": 10.13, "b": 4.127, "c": 7.43, "beta": 114.09}, "sites": [["La", "4i", 0.358, 0, 0.2359], ["Ir", "4i", 0.3689, 0, 0.8048], ["Zn", "2a", 0, 0, 0], ["Zn", "4i", 0.1504, 0, 0.4424]], "relaxed_in": "r²SCAN", "starting_structure": "a calculated one from the Alexandria database"}, "ground_state": {"method": "r²SCAN", "program": "dft", "energy_above_hull_meV_per_atom": 16, "magnetic_order": "none"}, "notes_on_the_results": {"notes": ["By Löwdin's projections in the DFT code, Ir's d orbitals hold 8.33 electrons, and dxy + dx²−y² − (dxz + dyz)/2 − dz² is 0.00, with z along the axis of Vzz. These counts move charge from anions to cations, so they compare only between sites with like neighbours, and to about 0.03 electron. A positive imbalance makes Vzz more positive, but uneven p orbitals, which aren't counted, often outweigh it.", "The gradient at Ir is less sure than the known error says.", "At La, Zn1 and Zn2, a coarser mesh of k-points may change the gradient by up to a quarter, or by 0.04 × 10²¹ V/m² where it is small.", "Where the asymmetry is near 1, Vzz's sign and axis say little."]}, "run_times": {"this_property": ["r²SCAN single point with electric field gradients (7 atoms, 2,800 k-points): 38 s on 16 vCPUs (Intel Xeon).", "r²SCAN single point with electric field gradients on a coarser k-mesh as a check (7 atoms, 1,470 k-points): 57 s on 4 vCPUs (Intel Xeon).", "r²SCAN single point (7 atoms, 735 k-points): 15 s on 16 vCPUs (AMD EPYC).", "Together these used 18 vCPU-minutes."]}}